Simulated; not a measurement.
{"formula": "Ca5Al2", "space_group": "R-3m", "property": "orbital make-up of the electronic states", "method": {"name": "r²SCAN, with Löwdin's projections of the states", "program": "our DFT code", "known_error": "In our tests on 61 crystals, our DFT code and VASP agreed within 0.05 eV on a centre and 1 point on a share nine times in ten, but another choice of orbitals often changes a share by 10 to 60% of itself, and typically moves a centre by 0.1 eV, or by 0.3 for an early metal's d and 0.7 for a metal's p."}, "notes": ["Our DFT code projects the states on free atoms' orbitals, made orthogonal by Löwdin's method, and our own script averages over energy, so counts and shares are approximate.", "A shell's centre is the mean energy of the middle 80% of its filled states, over all its element's atoms, and its marks are the means around their 10% and 90% points. Its count includes its share of the bonds, so a formally empty shell has one too.", "Energies are from the Fermi level, and states are counted down to −17 eV. A shell may have gaps between its marks, so its centre is a mean and needn't be a level. Weight in a distant band can pull a mark far out, and the centre too.", "Densities of states are of both spins, and are converged to about 5%, except beside narrow peaks and in dips. Those at the Fermi level are averaged over about 0.1 eV, so beside a steep edge they take in its tail.", "The rest of the states lies in shells that aren't named, such as most elements' outer s, or in no orbital, as between the atoms. Most metals' empty p shells aren't projected on, so their neighbours' counts and shares take in part of that weight.", "The empty d shell of Ca is projected on for the shares, and not for the counts.", "The d shell of Ca is wide enough to take in part of the neighbours' states, so its weight at the Fermi level can be too high."], "values": {"filled_shells": {"Al 3p": {"electrons_per_atom": 3.9, "centre_eV": -0.82, "lower_mark_eV": -2.0, "upper_mark_eV": -0.2}}, "states_at_the_fermi_level_per_eV_per_atom": 0.27, "mean_states_per_eV_per_atom_in_ranges_from_the_fermi_level": {"−1.5 to 0 eV": 0.8, "−0.3 to 0 eV": 1.29, "0 to 0.3 eV": 0.16, "0 to 1.5 eV": 0.57}, "shares_at_the_fermi_level_percent": {"Ca 3d": 46, "Al 3p": 46, "the rest": 8}, "states_at_the_fermi_level_per_eV_per_atom_of_its_element": {"Ca 3d": 0.18, "Al 3p": 0.44}}, "structure": {"cell": {"a": 5.457, "c": 26.195}, "sites": [["Ca", "3a", 0, 0, 0], ["Ca", "6c", 0, 0, 0.1342], ["Ca", "6c", 0, 0, 0.3902], ["Al", "6c", 0, 0, 0.2588]], "relaxed_in": "r²SCAN", "starting_structure": "a calculated one from the Open Quantum Materials Database"}, "ground_state": {"method": "r²SCAN", "program": "our DFT code", "energy_above_hull_meV_per_atom": 26, "magnetic_order": "none"}, "notes_on_the_results": {"notes": ["Within 1.5 eV of the Fermi level the density of states, per eV and atom and averaged over about 0.1 eV, is highest (1.61) at −0.20 eV. It stays above half of that from −0.62 to −0.08 eV. Within 1.5 eV of the Fermi level it is lowest (0.15) at +0.10 eV.", "The remaining notes are on the crystal's structure and ground state.", "The crystal's relaxation began in space group C2/c with 14 atoms in the primitive cell, and ended within 0.03 Å of the higher symmetry of space group R-3m."]}, "run_times": {"this_property": ["Our DFT code, r²SCAN single point with density of states, 2 runs (7 atoms, 8×8×8 k-mesh, 14×14×14 k-mesh for the density of states): 10 to 31 s each on 16 vCPUs.", "Of these, the runs added for the analysis of the shells (methods run: r²SCAN) used 2.7 vCPU-minutes.", "Of these, the runs added for the analysis of the Fermi level (methods run: r²SCAN) used 8.3 vCPU-minutes.", "A calculation may also rest on runs that weren't added for it."]}}